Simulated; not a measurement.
{"formula": "KReH2Cl8", "space_group": "P-1", "property": "relaxed structure and formation energy", "method": {"name": "r²SCAN+rVV10", "program": "dft"}, "notes": ["The values with spin–orbit coupling rest on a further run, with no atom moved and the spins started along c. All the others leave it out.", "The hull is built from a list of measured and predicted phases of these elements, in the same method. Most of those were relaxed by a learned potential and then loosely by DFT, which in a few left the potential's cell as it was.", "In our tests the cohesive energies of 22 transition metals missed by 0.4 eV per atom on average, and a compound carries its elements' errors in proportion.", "A label such as Cl1 counts that element's sites, in the structure's order.", "The formation energy is relative to bcc K, hcp Re, H₂ molecules and Cl₂ molecules.", "Our list of phases has no other structure of this formula, so none was compared.", "Its gap is called direct or indirect in the zone of the magnetic cell, which is twice as large as the crystal's primitive cell and folds its bands.", "Without a U, the gap in r²SCAN+rVV10 of a compound with moments on an open d shell can be several times too narrow.", "The magnetic orders were compared without spin–orbit coupling, which is strong on Re, and can change which is lowest.", "r²SCAN+rVV10 can choose the wrong magnetic order, or give one to a crystal that really has none."], "caution": "Some of these results are doubtful; see the notes after them.", "structure": {"cell": {"a": 5.95, "b": 6.304, "c": 7.741, "alpha": 72.89, "beta": 80.59, "gamma": 82.08}, "sites": [["K", "1a", 0, 0, 0], ["Re", "1g", 0, 0.5, 0.5], ["H", "2i", 0.3861, 0.1699, 0.2823], ["Cl", "2i", 0.3221, 0.6581, 0.3385], ["Cl", "2i", 0.2057, 0.1444, 0.5566], ["Cl", "2i", 0.0999, 0.5384, 0.7643], ["Cl", "2i", 0.4508, 0.2125, 0.1069]], "relaxed_in": "r²SCAN+rVV10", "before_relaxation": {"source": "a calculated one from the Alexandria database", "space_group": "P-1", "cell": {"a": 6.596, "b": 7.359, "c": 7.921, "alpha": 70.87, "beta": 84.54, "gamma": 84}, "sites": [["K", "1a", 0, 0, 0], ["Re", "1g", 0, 0.5, 0.5], ["H", "2i", 0.3072, 0.2972, 0.1703], ["Cl", "2i", 0.1677, 0.5615, 0.209], ["Cl", "2i", 0.1716, 0.1934, 0.5902], ["Cl", "2i", 0.2619, 0.6229, 0.5881], ["Cl", "2i", 0.3865, 0.1395, 0.1377]]}}, "values": {"formation_energy_eV_per_atom": -1.049, "energy_above_hull_meV_per_atom": 10, "cohesive_energy_eV_per_atom": 3.06, "band_gap_eV": 0.26, "gap_is_direct": true, "least_direct_gap_eV": 0.26, "density_g_per_cm3": 3.11, "volume_Å3_per_atom": 22.71, "magnetic_order": "antiferromagnetic", "kind_of_order_is_decided_in_this_method": false, "net_moment_μB_per_formula_unit": 0.0, "formation_energy_with_spin_orbit_eV_per_atom": -1.047, "band_gap_with_spin_orbit_eV": 0.3, "dimensions_of_bonding": 3, "is_polar": false, "nearest_neighbours_Å": {"H–Cl": 1.31, "Re–Cl": 2.29, "K–Cl": 3.35}, "neighbours": {"K": "12 Cl at 3.35 to 3.80 Å [KCl₁₂ cuboctahedron]", "Re": "6 Cl (2 at 2.29, 2 at 2.31 and 2 at 2.36 Å) [ReCl₆ octahedron]", "H": "1 Cl at 1.31 Å, facing 1 Cl at 2.19 Å (Cl–H···Cl 167°)", "Cl1": "1 Re at 2.29 Å and 1 K at 3.52 Å", "Cl2": "1 H at 2.19 Å (bonded to another atom), 1 Re at 2.36 Å and 1 K at 3.35 Å", "Cl3": "1 Re at 2.31 Å and 2 K at 3.43 and 3.80 Å", "Cl4": "1 H at 1.31 Å and 2 K at 3.42 and 3.47 Å (K–Cl–K 119°)"}, "lowest_mixture_of_other_formulas": [{"formula": "K2ReCl6", "space_group": "Fm-3m", "share_of_atoms": 0.375, "formation_energy_eV_per_atom": -1.634, "structure_is_from": "the Materials Project"}, {"formula": "HCl", "space_group": "Cmc2_1", "share_of_atoms": 0.333, "formation_energy_eV_per_atom": -0.632, "structure_is_from": "the Materials Project"}, {"formula": "ReCl6", "space_group": "R-3", "share_of_atoms": 0.292, "formation_energy_eV_per_atom": -0.808, "structure_is_from": "the Materials Project"}], "energy_above_that_mixture_meV_per_atom": 10}, "notes_on_the_results": {"notes": ["DFT reaches this structure both by itself and after a learned potential has taken the relaxation's first steps. No distortion of lower symmetry was looked for, except any that an order of spins or orbitals brings, so the crystal may be unstable against one.", "The crystal's relaxation moved far from the starting structure.", "The crystal's strongest bonds, judged by their lengths, formed chains before its relaxation, and now form a three-dimensional network. A bond that joins them, K–Cl, has shortened from 4.20 to 3.42 Å.", "The magnetic order is undecided, since the lowest states are too close to rank with confidence.", "The gap depends on the order: in r²SCAN+rVV10 and on the same k-points, another state, with a net moment of 2.0 μB per formula unit, has a gap that is 0.13 eV narrower.", "Spin–orbit coupling changes the gap by at most a third, and on average narrows the direct gaps by under a third of the least one, so the bands are taken not to be inverted by it."], "on_the_method": {"known_error": "On compounds with a large volume per atom in our tests, it missed measured formation enthalpies by 0.06 eV per atom and volumes by 1.7% on average. Its competing phases and elements may have used any of our builds. Put on one zero, their energies agreed within 0.13 meV per atom in nine of ten, but about one magnetic run in fifty ended in another state."}}, "run_times": {"relaxation_and_ground_state": ["The learned potential PET-MAD, first guess at the structure, which DFT may not use (12 atoms): 17 s on 4 vCPUs (AMD EPYC).", "r²SCAN+rVV10 single point, 26 runs: from 4 s (12 atoms, 36 k-points, spin-polarised) to 40 s (12 atoms, 144 k-points, spin-polarised) on 16 vCPUs, summing to 7.6 min.", "r²SCAN+rVV10 relaxation, 9 runs (spin-polarised): from 6 s (12 atoms, 36 k-points, 2 steps) to 51 s (12 atoms, 72 k-points, 12 steps) on 16 vCPUs, summing to 4.0 min.", "r²SCAN+rVV10 single point with band energies, 3 runs (24 atoms, spin-polarised): from 19 s (24 k-points, bands at 15 k-points) to 63 s (84 k-points, bands at 156 k-points) on 16 vCPUs (Intel Xeon), summing to 2.4 min.", "r²SCAN+rVV10+SOC single point with band energies, 2 runs (24 atoms, 24 k-points): 78 s (with a search for the band edges over many further k-points) and 1.9 min (bands at 15 k-points) on 16 vCPUs (Intel Xeon).", "Together these used 4.6 vCPU-hours."]}}